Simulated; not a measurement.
{"formula": "BaSnO3", "space_group": "Pm-3m", "property": "the electronic and static permittivities, Born charges and optical vibrations at Γ", "method": {"name": "the dielectric response, starting from the crystal as relaxed in RPBE", "program": "our DFT code", "run_in": "RPBE", "as_run": ["Our DFT code calculated the response to a field and the vibrations at Γ by perturbation theory in RPBE, for the relaxed crystal. The k-mesh may be coarse for the vibrations. It wasn't refined further, since a small error in their forces would change the static permittivity by under 4%."], "by_quantity": ["birefringence: RPBE, of the electrons alone, at long wavelengths; in size", "refractive index: RPBE, of the electrons alone, at long wavelengths"], "in_general": "Perturbation theory gives the electronic permittivity and, except in most magnets, the Born charges. Where it can't take the ground state's functional, another stands in. Harmonic vibrations give the ions' part. Against measurements, r²SCAN's electronic permittivity was typically 5% off (HSE06's 2%), at worst 31% high or 66% low, and the top frequency 3%. Across 120 crystals, r²SCAN's static permittivity was typically 4% off below 20, and 21% above. Our DFT code gives the electrons' response and force constants. A repeat uses VASP. Our own scripts take slopes where runs give only forces or Berry phases, impose symmetry and sum rules, find the modes, and apply Gonze and Lee's formulas.", "caveats": ["In our tests r²SCAN's ε∞ was 7% above measurement in GaAs, but 29% in Cu₂O, whose band edge has d states."]}, "notes": ["Our DFT code calculated the response to a field and the vibrations at Γ by perturbation theory in RPBE, for the relaxed crystal. The k-mesh may be coarse for the vibrations. It wasn't refined further, since a small error in their forces would change the static permittivity by under 4%."], "caution": "Some of these results are doubtful; see the notes after them.", "structure": {"cell": {"a": 4.215}, "sites": [["Ba", "1a", 0, 0, 0], ["Sn", "1b", 0.5, 0.5, 0.5], ["O", "3c", 0, 0.5, 0.5]], "relaxed_in": "RPBE", "starting_structure": "a measured one from the Crystallography Open Database"}, "values": {"electronic_permittivity": 5.52, "static_permittivity": 27.3, "refractive_index": 2.35, "birefringence": 0, "lowest_optical_vibration_at_Γ_in_cm⁻¹": 106, "highest_vibration_at_Γ_without_the_longitudinal_shift_in_cm⁻¹": 536, "highest_vibration_at_Γ_with_the_longitudinal_shift_in_cm⁻¹": 632}, "notes_on_the_results": {"notes": ["Electronic permittivity ε∞, with the ions held: 5.52. Well below the gap and above the vibrations, the mean gives a refractive index of 2.350. In RPBE, whose gaps are usually too narrow, the least direct gap is only 0.73 eV, so the index and the figures that follow from it may be too large. In our tests r²SCAN's ε∞ was 7% above measurement in GaAs, but 29% in Cu₂O, whose band edge has d states.", "Born charges in e, as means over directions: Ba +2.76, Sn +4.53, O −2.43 (principal values −3.73, −1.78 and −1.78).", "Static permittivity, with the ions free and the cell held: 27.3. Of the 21.8 that the ions add to the mean, 10.8 comes from the vibration at 106 cm⁻¹ (kinetic energy 54% Ba, 24% Sn and 22% O) and 9.44 from that at 208 cm⁻¹ (67% O and 32% Sn). The polar vibrations' mean frequency, weighted by what each adds and taken over inverse squares, is 136 cm⁻¹.", "Optical vibrations at Γ, without the longitudinal shift, in cm⁻¹: 106* (×3), 190 (×3), 208* (×3), 536* (×3). Those marked * are infrared-active. The lowest one's kinetic energy is 54% Ba, 24% Sn and 22% O, and the highest one's 95% O. With the field that a long polar wave brings, the highest frequency in any direction is 632 cm⁻¹."], "on_the_method": {"caveats": ["In RPBE, whose gaps are usually too narrow, the least direct gap is only 0.73 eV, so the index and the figures that follow from it may be too large."]}}, "run_times": {"this_calculation": ["Our DFT code, RPBE DFPT Γ-point phonons, permittivity and Born charges with their ground state (5 atoms, 500 k-points, 1,152-point non-uniform k-mesh for the field's response in a reduced basis): 2.0 min on 4 vCPUs (Intel Xeon)."]}}